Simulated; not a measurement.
{"formula": "TiSi2", "space_group": "Fddd", "property": "relaxed structure and ground state", "method": {"name": "vdW-DF-cx", "program": "VASP 6.6.1", "in_general": "The crystal is relaxed with density functional theory in VASP, a plane-wave PAW code, using vdW-DF-cx, a nonlocal van der Waals functional, with spin. DFT starts from a learned potential's guess (PET-MAD or PET-OMat) where that lies near the starting structure, and from the starting structure too where the guess goes far. A few collinear magnetic orders are tried wherever a moment survives, and the relaxation keeps the starting symmetry unless such an order lowers it. All this is at 0 K, for perfectly ordered crystals, without zero-point energy, spin–orbit coupling or a Hubbard U. VASP gives the energies, forces and stresses, and our own optimiser moves the atoms and the cell, with the stress corrected for the finite cutoff."}, "values": {"volume_Å3_per_atom": 13.96, "density_g_per_cm3": 4.13, "formation_energy_eV_per_atom": -0.621, "band_gap_eV": 0.0, "magnetic_order": "none"}, "structure": {"origin_choice": 2, "cell": {"a": 4.782, "b": 8.212, "c": 8.53}, "sites": [["Ti", "8a", 0.125, 0.125, 0.125], ["Si", "16f", 0.125, 0.4612, 0.125]], "relaxed_in": "vdW-DF-cx", "starting_structure": "a measured one from the Crystallography Open Database", "before_relaxation": {"space_group": "Fddd", "origin_choice": 2, "cell": {"a": 4.8, "b": 8.268, "c": 8.552}, "sites": [["Ti", "8a", 0.125, 0.125, 0.125], ["Si", "16f", 0.125, 0.4617, 0.125]]}}, "measured": ["Measured at an unlisted temperature: a = 4.800 Å, b = 8.268 Å and c = 8.552 Å (Materials Research Society Symposia Proceedings 646 N4.3.1, 2001; COD 1532210). The relaxed volume is 1.3% smaller. In the measured cell, the relaxed fractional coordinates put every atom within 0.01 Å of its measured place."], "notes_on_the_results": {"notes": ["Relaxed TiSi₂: space group Fddd, 6 atoms in the primitive cell, 13.96 Å³ per atom, 4.13 g/cm³", "Neighbours: Ti has 10 Si (4 at 2.55, 4 at 2.74 and 2 at 2.76 Å) and 4 Ti at 3.19 Å. Si has 5 Si (2 at 2.53, 1 at 2.69 and 2 at 2.78 Å) and 5 Ti (2 at 2.55, 2 at 2.74 and 1 at 2.76 Å).", "Formation energy: −0.621 eV per atom, from ω-Ti (space group P6/mmm; vdW-DF-cx puts this form 14 meV per atom lower than hcp Ti) and Si (space group Fd-3m).", "Magnetism: no moments. No lower state came from starting with parallel spins.", "Band gap (vdW-DF-cx): none, so it is a metal. The density of states at the Fermi level, averaged over about 0.1 eV, is 0.39 per eV per atom."]}, "run_times": {"this_calculation": ["VASP, vdW-DF-cx single point, 4 runs (6 atoms): from 33 s (288 k-points, light settings) to 55 s (576 k-points) on 16 vCPUs, summing to 2.9 min.", "The learned potential PET-OMat, finite-difference Hessian to precondition DFT's relaxation, 2 runs (6 atoms): 9 to 10 s each on 4 vCPUs.", "VASP, vdW-DF-cx relaxation, 2 runs (6 atoms): 2.0 min (576 k-points, 3 steps) and 2.1 min (240 k-points, 4 steps) on 16 vCPUs.", "VASP, vdW-DF-cx single point with band energies (6 atoms, 8×8×8 k-mesh, bands at 223 k-points): 84 s on 16 vCPUs (AMD EPYC).", "Together these used 2.3 vCPU-hours."]}}